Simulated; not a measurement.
{"formula": "MgF2", "space_group": "P4_2/mnm", "property": "Raman spectrum", "method": {"name": "harmonic modes at Γ, from force constants, Born charges and Raman tensors by perturbation theory in r²SCAN, with Placzek's formula for a powder's areas at 532 nm and 300 K, off resonance", "program": "The DFT code, with our own scripts for the modes, their symmetries and their areas", "known_error": "In our tests on 40 insulators, half of 110 measured Raman lines were met within 1.4%, and nine in ten within 7%; the line of largest area was the one that is measured strongest in 8 of 10 crystals (whose spectra we took from memory), and no efficiency was set against a measured one."}, "notes": ["Strongest means of largest area. Widths aren't calculated, and a narrow line may stand taller.", "Only a few kinds of bond are examined in naming a mode's motion, so it may also stretch others.", "The remaining notes are on the crystal's structure and ground state.", "The gap of a halide in r²SCAN is typically 25 to 35% too narrow, by our tests."], "values": {"lines_allowed_by_symmetry": 4, "strongest_line_cm-1": 413, "strongest_line_percent_of_area": 69, "strongest_line_efficiency_1e-9_per_cm_per_sr": 0.41, "total_efficiency_1e-9_per_cm_per_sr": 0.6, "lines": [{"frequency_cm-1": 85, "symmetry": "B1g", "area_percent_of_strongest": 6, "kinetic_energy_and_motion": "F 100%"}, {"frequency_cm-1": 298, "symmetry": "Eg", "area_percent_of_strongest": 38, "kinetic_energy_and_motion": "F 100%"}, {"frequency_cm-1": 413, "symmetry": "A1g", "area_percent_of_strongest": 100, "kinetic_energy_and_motion": "F 100%; stretches Mg–F"}, {"frequency_cm-1": 517, "symmetry": "B2g", "area_percent_of_strongest": "<1", "kinetic_energy_and_motion": "F 100%; stretches Mg–F"}], "optical_modes_by_where_symmetry_allows_them": {"Raman": "A1g + B1g + B2g + Eg", "infrared": "A2u + 3Eu", "neither Raman nor infrared": "A2g + 2B1u"}, "mean_electronic_permittivity": 1.95}, "measured": ["The measured highest Raman-active phonon that isn't an LO mode is 515 cm⁻¹, at room temperature, by Raman scattering, on a single crystal (Porto et al., Physical Review, 1967).", "A measured frequency includes anharmonicity, which a harmonic one leaves out, and a mode that the measurement doesn't see can lie higher.", "Measured: electronic permittivity 1.9 (rutile).", "Measured: electronic permittivity 1.91 (rutile)."], "structure": {"cell": {"a": 4.622, "c": 3.046}, "sites": [["Mg", "2a", 0, 0, 0], ["F", "4f", 0.303, 0.303, 0]], "relaxed_in": "r²SCAN", "starting_structure": "a calculated one from the Materials Project"}, "ground_state": {"method": "r²SCAN", "program": "dft", "energy_above_hull_meV_per_atom": 0, "magnetic_order": "none"}, "notes_on_the_results": {"notes": ["In the vibration at 413 cm⁻¹, with the largest move of an atom taken as 0.1 Å, the first-order changes of length include −0.06 to +0.10 Å for Mg–F (1.98 to 1.99 Å long).", "A separate calculation of its harmonic spectrum, by frozen waves, found no imaginary mode at its own wavevectors.", "The remaining notes are on the crystal's structure and ground state.", "The crystal's relaxation began in space group Pnnm with 6 atoms in the primitive cell, and ended within 0.03 Å of the higher symmetry of space group P4_2/mnm."]}, "run_times": {"this_property": ["r²SCAN DFPT Γ-point phonons, permittivity and Born charges with their ground state (6 atoms, 128 k-points, further k-points of its own for the field's response): 13 s on 4 vCPUs (AMD EPYC).", "r²SCAN DFPT Raman tensors and χ⁽²⁾ with their ground state (6 atoms, 80 k-points, 175-point k-mesh for the density and further k-points of its own for the field's response): 8 s on 16 vCPUs (AMD EPYC).", "Together these used 3.0 vCPU-minutes."]}}